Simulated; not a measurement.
{"formula": "La2ScAu3Al4", "space_group": "P-4m2", "property": "plasma frequency and Fermi velocity", "method": {"name": "r²SCAN", "program": "The DFT code and BoltzTraP2 26.3.1", "known_error": "In our tests on 28 metals, its plasma frequencies missed the measured ones by 13% in the median and were mostly too high, most of all in the magnets Fe and FeSn, at 1.7 and 2.6 times the measured."}, "notes": ["BoltzTraP2 interpolated the bands from 594 irreducible k-points. The sums over the Fermi surface are at 300 K, without spin–orbit coupling. The plasma frequency is Drude's, unscreened. All electrons are taken to have one mean free path λ, which isn't calculated. Correlations that make electrons heavier are left out."], "values": {"plasma_frequency_eV": 3.52, "rms_fermi_velocity_1e5_m_per_s": 3.85, "resistivity_times_mean_free_path_1e-16_ohm_m2": 17.1, "lowest_plasma_frequency_eV": 2.24, "highest_plasma_frequency_eV": 4.01, "resistivity_times_mean_free_path_along_best_axis_1e-16_ohm_m2": 13.8, "resistivity_times_mean_free_path_along_worst_axis_1e-16_ohm_m2": 32.6}, "structure": {"cell": {"a": 4.357, "c": 11.41}, "sites": [["La", "2g", 0, 0.5, 0.2597], ["Sc", "1a", 0, 0, 0], ["Au", "1b", 0.5, 0.5, 0], ["Au", "2g", 0, 0.5, 0.624], ["Al", "1c", 0.5, 0.5, 0.5], ["Al", "1d", 0, 0, 0.5], ["Al", "2g", 0, 0.5, 0.8472]], "relaxed_in": "r²SCAN", "starting_structure": "a calculated one from the Alexandria database"}, "ground_state": {"method": "r²SCAN", "program": "dft", "energy_above_hull_meV_per_atom": 67, "magnetic_order": "none"}, "notes_on_the_results": {"notes": ["The plasma frequency is 4.01 eV in the ab plane and 2.24 along c, with a root mean square of 3.52. On their own k-mesh, these sums have 0.69 states per eV and atom at the Fermi level.", "The resistivity times λ is 13.8 × 10⁻¹⁶ Ω m² in the ab plane and 32.6 along c, with a harmonic mean of 17.1."]}, "run_times": {"this_property": ["r²SCAN single point with band energies (10 atoms, 196 k-points, bands at 45 k-points): 24 s on 4 vCPUs (AMD EPYC).", "r²SCAN single point with band energies, 6 runs (10 atoms, 196 k-points): from 10 s (bands at 105 k-points) to 28 s (bands at 594 k-points) on 16 vCPUs (AMD EPYC), summing to 1.9 min.", "BoltzTraP2, band interpolation and Boltzmann transport, 4 runs (10 atoms, 7 bands): from 3 s (105 irreducible k-points) to 6 s (594 irreducible k-points) on 4 vCPUs (AMD EPYC), summing to 17 s.", "Together these used 33 vCPU-minutes."]}}